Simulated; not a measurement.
{"formula": "Ba6Te3SeS2", "space_group": "C2/m", "property": "point defect", "of": {"defect": "Te on S's site"}, "method": {"name": "r²SCAN+rVV10 supercell at one k-point, searched from several starting structures in PBEsol, relaxed in VASP, given its energies by single points in our DFT code, corrected for its size, and set against HSE06's band edges", "program": "VASP 6.6.1 for the supercells' structures, with our DFT code for their energies, our DFT code for the band edges and the permittivity, and pydefect 0.10.1 for the correction", "known_error": "This sort of defect wasn't checked systematically, but donors' levels deeper than 0.1 eV were 0.4 eV from measured ones on average, and anion vacancies' 0.6 eV; formation energies were 0.5 eV off for Schottky and Frenkel pairs, nearly all in halides, and a like calculation of neutral oxygen vacancies was 0.8 eV off. All those tests but the oxygen vacancies' had VASP's energies for the supercells, and not our DFT code's. The cells weren't relaxed again in our DFT code, which would usually change the energies only slightly."}, "notes": ["Charges from +2 to −2 were calculated, in a supercell of 48 atoms whose images lie 12.6 Å apart. There, at one mean-value k-point, away from Γ, VASP relaxed 16 defect structures with PBEsol, and then, with r²SCAN+rVV10, the best at each charge that the defect held. A relaxation stops, often at its first step in the second functional, once it is predicted to gain under 4 meV more in the first or 8 meV in the second, and that gain is counted. One that runs out of steps may have up to 50 meV left. The size correction (after Kumagai and Oba) uses a static permittivity of 12.1 to 12.3 by axis.", "An electron that might trap itself beside it wasn't sought. Only the nearest neighbours are listed, so longer bonds may be left out.", "The remaining notes are on the crystal's structure and ground state.", "The gap in r²SCAN+rVV10 is typically 20 to 30% too narrow, by our tests.", "With spin–orbit coupling a gap in r²SCAN+rVV10 is usually too narrow, so it needn't be nearer the real one than the gap without."], "caution": "Some of these results are doubtful; see the notes after them.", "structure": {"cell": {"a": 8.233, "b": 14.259, "c": 8.277, "beta": 109.37}, "sites": [["Ba", "4i", 0.2376, 0, 0.729], ["Ba", "8j", 0.246, 0.3306, 0.73], ["Te", "2a", 0, 0, 0], ["Te", "4g", 0, 0.3351, 0], ["Se", "2d", 0, 0.5, 0.5], ["S", "4h", 0, 0.167, 0.5]], "relaxed_in": "r²SCAN+rVV10", "starting_structure": "a calculated one from the Alexandria database"}, "values": {"host_band_gap_eV": 2.35, "stable_charges": [0], "transition_levels": [], "formation_energy_with_fermi_level_at_valence_band_top_eV": {"0": 0.07}, "formation_energy_with_fermi_level_in_mid_gap_eV": 0.07, "growth_for_these_energies": {"favours_the_defect": "most", "chemical_potentials_from_elements_at_0_K_eV": {"Te": -0.07, "S": -0.74}, "in_equilibrium_with": ["the phases into which the crystal would decompose, in its place", "solid BaS from the Materials Project", "solid BaTe from the Materials Project"]}}, "ground_state": {"method": "r²SCAN+rVV10", "program": "our DFT code", "energy_above_hull_meV_per_atom": 26, "magnetic_order": "none"}, "notes_on_the_results": {"notes": ["Aligned by the mean electrostatic potential, HSE06's valence-band top lies 0.28 eV below r²SCAN+rVV10's, and its conduction-band bottom 0.24 eV above r²SCAN+rVV10's, whose gap is 1.83 eV with the supercell's settings. These values leave out spin–orbit coupling, which narrows the ground state's gap by 0.23 eV. Unless it is said below, a deep level stays put while those edges move, so its depth changes by that edge's shift.", "The formation energies and levels are from single points in our DFT code with r²SCAN+rVV10, at the same k-point, on the structures that VASP relaxed: the perfect cell's and the defect's at charges of +2 and 0. The elements' energies are our DFT code's too, as the chemical potentials are. The structures, the spins and the orbitals that decide which states count are VASP's. So are r²SCAN's own gap and band edges above.", "The defect is neutral at every Fermi level, with no level in the gap.", "At a charge of 0, it has 6 Ba at 3.41 Å, where S had 6 Ba at 3.26 Å.", "These energies put the crystal 26 meV per atom above its competing phases of other formulas, which is within the functional's error, so it is taken as level with them, which narrows the chemical potentials' range or fixes them.", "With the Fermi level at the valence-band top, the formation energy is 1.52 eV at a charge of +2. By these runs that charge is never stable, and in a larger cell the defect may not keep it."]}, "run_times": {"this_property": ["Our DFT code, r²SCAN single point, 2 runs (12 atoms): 15 s (3×3×3 k-mesh) and 36 s (100 k-points) on 4 vCPUs (AMD EPYC).", "Our DFT code, r²SCAN single point with band energies, 3 runs (12 atoms, 3×3×3 k-mesh): from 11 s (bands at 47 k-points) to 21 s (bands at 75 k-points) on 16 vCPUs (AMD EPYC), summing to 43 s.", "Our DFT code, HSE06 single point with band energies (12 atoms, 3×3×3 k-mesh, bands at 3 k-points): 3.8 min on 16 vCPUs (Intel Xeon).", "Our DFT code, r²SCAN single point with band energies (12 atoms, 36 k-points, bands at 4 k-points): 29 s on 4 vCPUs (Intel Xeon).", "Our DFT code, r²SCAN DFPT Γ-point phonons, permittivity and Born charges with their ground state (12 atoms, 32 k-points, further k-points of its own for the field's response): 98 s on 16 vCPUs (Intel Xeon).", "pydefect, finite-size charge corrections, 17 runs: 2 to 4 s each on 4 vCPUs, summing to 50 s.", "Our DFT code, r²SCAN+rVV10 single point, 3 runs (48 atoms, 1 k-point): from 36 s to 75 s (charged cell) on 4 vCPUs (Intel Xeon), summing to 3.1 min.", "Our DFT code, r²SCAN+rVV10 single point with band energies (12 atoms, 36 k-points, bands at 4 k-points): 42 s on 4 vCPUs (Intel Xeon).", "Its runs, timed or not, include those on the perfect crystal, and any on an element, but not those behind its hull of competing phases."]}}